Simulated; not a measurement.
{"formula": "AgPu4O12", "space_group": "P-1", "property": "magnetic ground state among collinear orders", "method": {"name": "r²SCAN+U (U = 1 eV on Pu)", "program": "dft", "known_error": "Our tests don't give its error for the magnetic order of a compound of Np or Pu, and it can choose the wrong order, or give one to a crystal that really has none."}, "notes": ["The moments are spins alone, and a site's is that within a sphere whose radius is about 0.4 of its atom's shortest bond.", "A label such as Pu3 counts that element's sites, in the structure's order.", "The values with spin–orbit coupling rest on a further run, with no atom moved and the spins started along c. All the others leave it out. A small change in an actinide's spin doesn't show that the coupling matters little.", "The moments on plutonium are the spins alone, without the orbital moment, which opposes the spin and is usually as large or larger. The real moments on plutonium, and their order, may be quite different, or they may vanish.", "With a U, an order of the f orbitals can distort a crystal far more than it really does."], "caution": "Some of these results are doubtful; see the notes after them.", "values": {"magnetic_order": "ferromagnetic", "kind_of_order_is_decided_in_this_method": false, "net_moment_μB_per_formula_unit": 11.0, "magnetisation_T": 0.46, "site_moments_μB": {"Ag": 0.05, "Pu3": 1.78, "Pu1": 2.58, "Pu4": 2.52, "Pu2": 2.52, "O6": -0.05, "O3": -0.15, "O4": -0.15, "O2": -0.15, "O5": -0.12}, "with_spin_orbit": {"sizes_of_spin_moments_μB": {"Pu": {"from": 1.64, "to": 2.42}, "O": {"from": 0.02, "to": 0.14}}, "net_spin_moment_μB_per_formula_unit": 10.5}, "without_it_on_the_same_k_points": {"sizes_of_spin_moments_μB": {"Pu": {"from": 1.78, "to": 2.58}, "O": {"from": 0.03, "to": 0.15}}, "net_spin_moment_μB_per_formula_unit": 11.0}, "list_of_orders": [{"order": "parallel spins", "energy_meV_per_magnetic_atom": 0}, {"order": "spins opposed in none of the Pu1–Pu3 pairs at 4.07 Å, none of the Pu2–Pu4 pairs at 4.07 Å, none of the Pu2–Pu3 pairs at 4.12 Å, all of the Pu3–Pu4 pairs at 4.15 Å and all of the Pu2–Pu3 pairs at 5.74 Å", "energy_meV_per_magnetic_atom": 0.5}, {"order": "spins opposed in half of the Pu1–Pu3 pairs at 4.07 Å, half of the Pu2–Pu4 pairs at 4.07 Å, none of the Pu2–Pu3 pairs at 4.12 Å, half of the Pu3–Pu4 pairs at 4.15 Å and all of the Pu2–Pu3 pairs at 5.74 Å", "energy_meV_per_magnetic_atom": 3.1}, {"order": "spins opposed in all of the Pu1–Pu3 pairs at 4.07 Å, all of the Pu2–Pu4 pairs at 4.07 Å, all of the Pu2–Pu3 pairs at 4.12 Å, none of the Pu3–Pu4 pairs at 4.15 Å and all of the Pu2–Pu3 pairs at 5.74 Å", "energy_meV_per_magnetic_atom": 13.3}]}, "structure": {"cell": {"a": 7.035, "b": 7.085, "c": 7.135, "alpha": 108.56, "beta": 109.9, "gamma": 108.66}, "sites": [["Ag", "1a", 0, 0, 0], ["Pu", "1b", 0, 0, 0.5], ["Pu", "1c", 0, 0.5, 0], ["Pu", "1d", 0.5, 0, 0], ["Pu", "1h", 0.5, 0.5, 0.5], ["O", "2i", 0.0123, 0.8342, 0.1799], ["O", "2i", 0.1965, 0.5403, 0.2763], ["O", "2i", 0.2137, 0.9273, 0.6592], ["O", "2i", 0.3055, 0.3375, 0.576], ["O", "2i", 0.3157, 0.7355, 0.9725], ["O", "2i", 0.3471, 0.1668, 0.1606]], "relaxed_in": "r²SCAN+U (U = 1 eV on Pu)", "starting_structure": "a calculated one from the Alexandria database"}, "ground_state": {"method": "r²SCAN+U", "program": "dft", "energy_above_hull_meV_per_atom": 125}, "notes_on_the_results": {"notes": ["By their coarse meshes of k-points, the list's energies can be several meV off.", "The crystal's relaxation began in space group I4/mmm with 17 atoms in the primitive cell, and didn't keep that symmetry.", "The magnetic order is undecided, since the lowest states are too close to rank with confidence. One of them has opposed spins and no net moment, and the values are for another. The pairs that O bridges at over 140° are Pu–O–Pu at 4.07 Å (150 to 151°) and 4.12 Å (153°).", "This is the lowest state found from 34 collinear starts. The list's distances and energies, per Pu, are from rougher runs with fewer k-points, on the structure relaxed from parallel spins. With the full k-points, and relaxed only where that promised a gain, the best other state lies 0.5 meV per Pu higher. The gap depends on the order: in r²SCAN+U and on the same k-points, another state, with opposed spins and no net moment, has a gap that is 0.30 eV wider. The list leaves out further states, from +3.6 up.", "The electrons with a U may settle in several states, and this is the lowest that a search found in this cell. The orbitals with a U have less symmetry than the starting structure, and the atoms were free to follow."]}}